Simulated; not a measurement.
{"formula": "Li2Mn(CO3)(SO4)", "space_group": "P2_1/m", "property": "magnetic ground state among collinear orders", "method": {"name": "r²SCAN+U (U = 1.7 eV on Mn)", "program": "dft", "known_error": "On oxides and halides with a U in our tests, it told rightly whether a magnet has a net moment or is an antiferromagnet in 158 of 184, missed measured ordered moments by 0.3 μB on average, and gave an order to 10 of 11 that really have none. Its competing phases and elements may have used any of our builds. Put on one zero, their energies agreed within 0.13 meV per atom in nine of ten, but about one magnetic run in fifty ended in another state."}, "notes": ["The moments are spins alone, and a site's is that within a sphere whose radius is about 0.4 of its atom's shortest bond.", "In our tests on oxides of divalent Mn or Ni, the gap in r²SCAN with a U was mostly too narrow, by up to 1.8 eV."], "caution": "Some of these results are doubtful; see the notes after them.", "structure": {"cell": {"a": 4.83, "b": 6.406, "c": 9.199, "beta": 97.63}, "sites": [["Li", "4f", 0.2135, 0.0158, 0.3351], ["Mn", "2e", 0.7465, 0.25, 0.1355], ["C", "2e", 0.7258, 0.25, 0.4256], ["S", "2e", 0.2317, 0.25, 0.8977], ["O", "2e", 0.1462, 0.25, 0.0454], ["O", "2e", 0.5146, 0.25, 0.3203], ["O", "2e", 0.5423, 0.25, 0.9159], ["O", "2e", 0.6851, 0.25, 0.5592], ["O", "2e", 0.9724, 0.25, 0.3868], ["O", "4f", 0.1247, 0.0643, 0.813]], "relaxed_in": "r²SCAN+U (U = 1.7 eV on Mn)", "starting_structure": "a calculated one from the Materials Project"}, "values": {"magnetic_order": "antiferromagnetic", "kind_of_order_is_decided_in_this_method": true, "net_moment_μB_per_formula_unit": 0.0, "site_moments_μB": {"Mn": [4.23, -4.23]}, "list_of_orders": [{"order": "the ground state's order (spins opposed in half of the Mn–Mn pairs at 4.54 Å, all at 4.83 Å and half at 7.54 Å)", "energy_meV_per_magnetic_atom": -2.9}, {"order": "spins opposed in half of the Mn–Mn pairs at 4.54 Å, none at 4.83 Å and half at 7.54 Å", "energy_meV_per_magnetic_atom": -2.0}, {"order": "spins opposed in all of the Mn–Mn pairs at 4.54 Å, all at 4.83 Å and all at 7.54 Å", "energy_meV_per_magnetic_atom": -1.4}, {"order": "spins opposed in all of the Mn–Mn pairs at 4.54 Å, all at 4.83 Å and none at 7.54 Å", "energy_meV_per_magnetic_atom": -1.4}, {"order": "parallel spins", "energy_meV_per_magnetic_atom": 0}]}, "ground_state": {"method": "r²SCAN+U", "program": "dft", "energy_above_hull_meV_per_atom": 79}, "notes_on_the_results": {"notes": ["By their coarse meshes of k-points, the list's energies can be several meV off.", "Spins are opposed in half of the Mn–Mn pairs at 4.54 Å and in all at 4.83 Å. The spins form alternating (110) layers, 3.8 Å apart.", "This is the lowest state found from ten collinear starts. The list's distances and energies, per Mn, are from rougher runs with fewer k-points, on the structure relaxed from parallel spins. With the full k-points, and relaxed only where that promised a gain, this state lies 2.9 meV per Mn below parallel spins. Relaxing this order promised next to no gain, so its structure is the one to which the parallel start relaxed. The list leaves out further states, from −0.9 up."]}}